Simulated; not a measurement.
{"formula": "Pd3Au2In2", "space_group": "R-3m", "property": "optical response and colour of a metal", "method": {"name": "r²SCAN", "program": "dft", "known_error": "In our tests on 21 metals, its reflectance near 633 nm missed the measured one by 4 percentage points in the median, but by 19 to 28 in copper, TiN and AuAl₂, and in an earlier test by 38 in VN."}, "notes": ["The spectrum is that of independent particles, without local fields or spin–orbit coupling. The free electrons' damping isn't calculated, but taken as 0.1 eV. The transitions between bands are smeared by 0.1 eV, and their lifetimes, which would smooth peaks and dips, are left out.", "A reflectance is a flat surface's at normal incidence, and the colour is that of its mirror reflection in daylight. They and ε are means over polarisations. The film is free-standing and has that mean ε, and the sunlight is AM1.5G. The sphere is far smaller than the wavelength, and a value for a range is a mean over photon energy. The dip is the lowest clear local minimum from 390 to 750 nm, and its place is only rough.", "r²SCAN puts the filled d bands of Au too high, so any transitions from them begin too low, in a true metal by some tenths of an eV.", "The lowest plasmon is taken as the first energy at which ε₁ rises through zero with an ε₂ under 2, or under 5 if that zero is sharp."], "values": {"unscreened_plasma_energy_of_free_electrons_eV": 6.82, "least_unscreened_plasma_energy_over_polarisations_eV": 6.09, "polarisation_of_plasmon_and_onset": "across c", "lowest_plasmon_eV": null, "interband_onset_eV": null, "reflectance_percent": {"450 nm": 42, "550 nm": 55, "633 nm": 63, "650 nm": 65}, "permittivity_at_633_nm": {"ε1": -7.8, "ε2": 9.3}, "dip_in_reflectance": {"wavelength_nm": 460, "reflectance_percent": 42}, "interband_ε2": {"0.5 eV": 78, "0.75 eV": 39, "1 eV": 17, "1.25 eV": 8.5, "1.5 eV": 6.3, "2 eV": 8.7, "3 eV": 9.9, "5 eV": 5.0}, "plasmonic_quality_−ε1/ε2_at_633_nm": 0.83, "colour_CIELAB": {"L*": 79, "a*": 3, "b*": 12, "C*": 12}, "sunlight_absorbed_by_an_opaque_piece_percent": 29, "daylight_through_a_10_nm_film_percent": 42, "width_of_hyperbolic_range_eV": 0.0, "absorption_of_a_small_sphere_in_water_um2_per_um3": {"400 to 700 nm": 27, "700 to 1350 nm": 3.8}, "mean_interband_ε2_from_800_to_2500_nm": 24}, "structure": {"cell": {"a": 4.558, "c": 20.421}, "sites": [["Pd", "3a", 0, 0, 0], ["Pd", "6c", 0, 0, 0.2742], ["Au", "6c", 0, 0, 0.1363], ["In", "6c", 0, 0, 0.409]], "relaxed_in": "r²SCAN", "starting_structure": "a calculated one from the Alexandria database"}, "ground_state": {"method": "r²SCAN", "program": "dft", "energy_above_hull_meV_per_atom": 67, "magnetic_order": "none"}, "notes_on_the_results": {"notes": ["The free electrons' plasma energy is 6.82 eV (7.2 across c and 6.1 along c). The plasmon is given for light polarised across c, where the crystal conducts best. That polarisation's ε₁ first rises through zero at 5.55 eV, but with an ε₂ of 4.8 that is too damped to count as a plasmon. With such a loss a zero counts only if its width is under a fifth of its energy, and this one's width is more than that energy. That polarisation has no plasmon up to 24 eV.", "Up to 8 eV, the mean ε₂ of the transitions between bands has a local peak of 10 at 3.0 eV. For light polarised across c, the ε₂ of the transitions between bands is already over 1 at 0.3 eV, the lowest energy that is looked at, so no onset is given.", "The absorption of a small sphere of it in water has no strong, clear peak between 0.5 and 5 eV, but rises to 74 μm² per μm³ by 5 eV. The sphere's plasmon needs ε₁ near −3.5 and a small ε₂.", "From 4.32 eV to 5.54 eV, ε₁ is negative for one polarisation and positive for another, and that is the widest of several such stretches. But to count as hyperbolic it has to be larger in size than ε₂ in both, and no such range is 0.05 eV wide. Within that stretch it comes nearest at 4.66 eV, where ε is −0.65 + 6.1i across c and 0.62 + 5.8i along c."]}, "run_times": {"this_property": ["r²SCAN single point with independent-particle optics (7 atoms, 500 k-points, 113 bands, k·p interpolation between the k-points): 73 s on 4 vCPUs (AMD EPYC)."]}}